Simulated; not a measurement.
{"material": "Si₀.₂₈₁₂₅Ge₀.₇₁₈₇₅/Ge on Si₀.₂₅Ge₀.₇₅(001)", "family": "junctions of silicon, germanium and tin", "design": {"substrate": "Si0.25Ge0.75", "face": "001", "first": "Si0.28125Ge0.71875", "second": "Ge"}, "junction": "Si₀.₂₈₁₂₅Ge₀.₇₁₈₇₅/Ge on Si₀.₂₅Ge₀.₇₅(001)", "substrate": "Si0.25Ge0.75", "face": "001", "method": "VASP. Each layer is strained to the substrate's lattice and relaxed in r²SCAN+rVV10. Its band edges are HSE06's, plus the shift that spin–orbit coupling gives the valence edge in r²SCAN. A superlattice of the two, relaxed in r²SCAN, lines them up. An alloy's conduction edge is the centre of its lowest unfolded valley. Its valence edge comes from the centre of its cell's three top levels, split again by the standard three-band formula, with its parents' calculated splitting under this strain and the cell's own strength of spin–orbit coupling.", "check_against_measurements": {"summary": "Against 19 measured junctions on (001), the barrier for holes missed by 0.10 eV on average, which passed narrowly. Most were measured by only one laboratory each, 17 have pure silicon as one side, and only three differ in tin, by up to 10%. The four barriers for electrons all join silicon to alloys with at most 35% germanium, so those in germanium-rich or tin alloys are unchecked, as are junctions of germanium with its tin alloys, the (110) face and the gaps.", "properties": {"barrier for holes": {"bar": "met", "least_change_taken_as_resolved": "0.2 eV"}, "barrier for electrons": {"bar": "missed, with only four measured junctions against the six needed, though those were 0.05 eV off on average", "least_change_taken_as_resolved": "0.2 eV"}}}, "limits": "The atoms are at rest and the interfaces abrupt. Each layer is taken as coherent and uniform, whether or not it could be grown so. This method's gaps are mostly too small, by up to about 0.3 eV in cubic III–V compounds, 0.5 in cubic II–VI ones and 0.9 in ZnO, so it can close a narrow gap that is really open. Against the centre of the top levels in cells of 256 atoms, in r²SCAN without spin–orbit coupling, an alloy's valence edge was mostly within 0.04 eV, but up to 0.12 too low in alloys of very unlike anions, whose highest, partly localised level lay up to 0.18 above it. The small cell also mixes the valleys, so the conduction edge can lie 0.3 eV above the cell's lowest level, and is then uncertain by about 0.1.", "definition": "A barrier is the step in energy that a carrier meets in passing from the first layer into the second, as the mean of the superlattice's two interfaces. For electrons it is the second layer's conduction edge less the first's, and for holes the first layer's valence edge less the second's.", "barriers_eV": {"HSE06": {"electrons": 0.067, "holes": -0.253}, "HSE06 with spin–orbit coupling": {"electrons": 0.067, "holes": -0.28}}, "alignment_as_calculated": "of type II, with electrons in the first layer and holes in the second, whose edges lie 0.64 eV apart, though its smaller barrier is near enough to zero for the method's error to change the type", "first_layer": {"material": "Si0.28125Ge0.71875", "cell": "one special quasirandom structure of 32 atoms", "unstrained_a_by_Vegards_law_A": 5.589, "mean_strain_in_plane_percent": 0.13, "strain_along_growth_axis_percent": -0.29, "mean_tensile_stress_in_plane_GPa": 0.4, "mean_bond_lengths_A": {"Ge–Ge": 2.442, "Si–Ge": 2.402, "Si–Si": 2.368}, "band_gap_eV": {"HSE06": 0.987, "HSE06 with spin–orbit coupling": 0.917}, "HSE06_valleys_above_conduction_edge_eV": {"Δ": [0.07, 0.06, 0.0], "X": [0.2, 0.16, 0.09], "L": [0.17, 0.17, 0.14, 0.16], "Γ": [0.79]}, "splitting_of_top_two_valence_bands_from_its_parents_under_this_strain_eV": 0.011, "small_cells_own_highest_level_above_the_valence_edge_eV": 0.002, "structure_before_relaxing": {"cell_A": [[7.914, 0.0, 0.0], [0.0, 7.914, 0.0], [0.0, 0.0, 11.165]], "symbols": ["Si", "Si", "Si", "Ge", "Ge", "Si", "Ge", "Ge", "Ge", "Ge", "Ge", "Si", "Ge", "Ge", "Ge", "Si", "Ge", "Si", "Ge", "Ge", "Ge", "Ge", "Ge", "Ge", "Si", "Ge", "Ge", "Ge", "Ge", "Ge", "Ge", "Si"], "positions_A": [[0.0, 0.0, 0.698], [1.978, 0.0, 2.093], [1.978, 1.978, 3.489], [0.0, 1.978, 4.885], [0.0, 0.0, 6.28], [1.978, 0.0, 7.676], [1.978, 1.978, 9.071], [0.0, 1.978, 10.467], [0.0, 3.957, 0.698], [1.978, 3.957, 2.093], [1.978, 5.935, 3.489], [0.0, 5.935, 4.885], [0.0, 3.957, 6.28], [1.978, 3.957, 7.676], [1.978, 5.935, 9.071], [0.0, 5.935, 10.467], [3.957, 0.0, 0.698], [5.935, 0.0, 2.093], [5.935, 1.978, 3.489], [3.957, 1.978, 4.885], [3.957, 0.0, 6.28], [5.935, 0.0, 7.676], [5.935, 1.978, 9.071], [3.957, 1.978, 10.467], [3.957, 3.957, 0.698], [5.935, 3.957, 2.093], [5.935, 5.935, 3.489], [3.957, 5.935, 4.885], [3.957, 3.957, 6.28], [5.935, 3.957, 7.676], [5.935, 5.935, 9.071], [3.957, 5.935, 10.467]]}, "structure_after_relaxing": {"cell_A": [[7.914, 0.0, 0.0], [0.0, 7.914, 0.0], [0.0, 0.0, 11.145]], "symbols": ["Si", "Si", "Si", "Ge", "Ge", "Si", "Ge", "Ge", "Ge", "Ge", "Ge", "Si", "Ge", "Ge", "Ge", "Si", "Ge", "Si", "Ge", "Ge", "Ge", "Ge", "Ge", "Ge", "Si", "Ge", "Ge", "Ge", "Ge", "Ge", "Ge", "Si"], "positions_A": [[0.004, -0.022, 0.724], [1.951, 0.013, 2.084], [1.977, 1.952, 3.439], [0.03, 1.969, 4.843], [0.031, -0.029, 6.27], [1.979, -0.013, 7.675], [1.974, 1.949, 9.043], [0.004, 1.942, 10.475], [0.009, 3.98, 0.674], [2.001, 3.941, 2.084], [1.952, 5.961, 3.471], [0.005, 5.942, 4.864], [0.004, 3.984, 6.234], [1.969, 3.97, 7.673], [1.979, 5.967, 9.096], [0.009, 5.971, 10.481], [3.953, -0.026, 0.73], [5.963, -0.01, 2.064], [5.936, 1.948, 3.443], [3.927, 1.96, 4.843], [3.927, -0.002, 6.293], [5.936, -0.009, 7.669], [5.94, 1.974, 9.066], [3.952, 1.995, 10.474], [3.948, 3.984, 0.682], [5.914, 3.97, 2.062], [5.963, 5.968, 3.478], [3.953, 5.952, 4.864], [3.952, 3.957, 6.257], [5.944, 3.966, 7.668], [5.935, 5.94, 9.119], [3.948, 5.923, 10.481]]}}, "second_layer": {"material": "Ge", "cell": "four atoms", "unstrained_a_by_Vegards_law_A": 5.65, "mean_strain_in_plane_percent": -0.96, "strain_along_growth_axis_percent": 0.76, "mean_tensile_stress_in_plane_GPa": -1.5, "mean_bond_lengths_A": {"Ge–Ge": 2.437}, "band_gap_eV": {"HSE06": 0.8, "HSE06 with spin–orbit coupling": 0.704}, "HSE06_valleys_above_conduction_edge_eV": {"L": [0.0, 0.0, 0.0, 0.0], "Δ": [0.13, 0.13, 0.3], "Γ": [0.17], "X": [0.34, 0.34, 0.48]}, "r2SCAN_splitting_of_top_two_valence_bands_eV": 0.078, "structure_before_relaxing": {"cell_A": [[3.957, 0.0, 0.0], [0.0, 3.957, 0.0], [0.0, 0.0, 5.701]], "symbols": ["Ge", "Ge", "Ge", "Ge"], "positions_A": [[0.0, 0.0, 0.713], [1.978, 0.0, 2.138], [1.978, 1.978, 3.563], [0.0, 1.978, 4.989]]}, "structure_after_relaxing": {"cell_A": [[3.957, 0.0, 0.0], [0.0, 3.957, 0.0], [0.0, 0.0, 5.693]], "symbols": ["Ge", "Ge", "Ge", "Ge"], "positions_A": [[0.0, -0.0, 0.712], [1.978, 0.0, 2.135], [1.978, 1.978, 3.558], [-0.0, 1.978, 4.981]]}}, "superlattice_before_relaxing": {"cell_A": [[7.914, 0.0, 0.0], [0.0, 7.914, 0.0], [0.0, 0.0, 33.796]], "symbols": ["Si", "Si", "Si", "Ge", "Ge", "Si", "Ge", "Ge", "Ge", "Ge", "Ge", "Si", "Ge", "Ge", "Ge", "Si", "Ge", "Si", "Ge", "Ge", "Ge", "Ge", "Ge", "Ge", "Si", "Ge", "Ge", "Ge", "Ge", "Ge", "Ge", "Si", "Si", "Si", "Si", "Ge", "Ge", "Ge", "Ge", "Si", "Ge", "Si", "Ge", "Ge", "Si", "Ge", "Ge", "Ge", "Ge", "Ge", "Ge", "Ge", "Ge", "Ge", "Ge", "Ge", "Ge", "Ge", "Ge", "Ge", "Ge", "Ge", "Ge", "Ge", "Ge", "Ge", "Ge", "Ge", "Ge", "Ge", "Ge", "Ge", "Ge", "Ge", "Ge", "Ge", "Ge", "Ge", "Ge", "Ge", "Ge", "Ge", "Ge", "Ge", "Ge", "Ge", "Ge", "Ge", "Ge", "Ge", "Ge", "Ge", "Ge", "Ge", "Ge", "Ge"], "positions_A": [[0.004, 7.892, 0.724], [1.951, 0.013, 2.084], [1.977, 1.952, 3.439], [0.03, 1.969, 4.843], [0.031, 7.885, 6.27], [1.979, 7.901, 7.675], [1.974, 1.949, 9.043], [0.004, 1.942, 10.475], [0.009, 3.98, 0.674], [2.001, 3.941, 2.084], [1.952, 5.961, 3.471], [0.005, 5.942, 4.864], [0.004, 3.984, 6.234], [1.969, 3.97, 7.673], [1.979, 5.967, 9.096], [0.009, 5.971, 10.481], [3.953, 7.888, 0.73], [5.963, 7.903, 2.064], [5.936, 1.948, 3.443], [3.927, 1.96, 4.843], [3.927, 7.912, 6.293], [5.936, 7.904, 7.669], [5.94, 1.974, 9.066], [3.952, 1.995, 10.474], [3.948, 3.984, 0.682], [5.914, 3.97, 2.062], [5.963, 5.968, 3.478], [3.953, 5.952, 4.864], [3.952, 3.957, 6.257], [5.944, 3.966, 7.668], [5.935, 5.94, 9.119], [3.948, 5.923, 10.481], [0.004, 7.892, 11.869], [1.951, 0.013, 13.229], [1.977, 1.952, 14.585], [0.03, 1.969, 15.988], [0.009, 3.98, 11.819], [2.001, 3.941, 13.229], [1.952, 5.961, 14.616], [0.005, 5.942, 16.009], [3.953, 7.888, 11.875], [5.963, 7.903, 13.209], [5.936, 1.948, 14.589], [3.927, 1.96, 15.988], [3.948, 3.984, 11.827], [5.914, 3.97, 13.207], [5.963, 5.968, 14.623], [3.953, 5.952, 16.009], [0.0, 0.0, 17.429], [1.978, 0.0, 18.853], [1.978, 1.978, 20.276], [0.0, 1.978, 21.699], [0.0, 0.0, 23.122], [1.978, 0.0, 24.545], [1.978, 1.978, 25.969], [0.0, 1.978, 27.392], [0.0, 0.0, 28.815], [1.978, 0.0, 30.238], [1.978, 1.978, 31.661], [0.0, 1.978, 33.085], [0.0, 3.957, 17.429], [1.978, 3.957, 18.853], [1.978, 5.935, 20.276], [0.0, 5.935, 21.699], [0.0, 3.957, 23.122], [1.978, 3.957, 24.545], [1.978, 5.935, 25.969], [0.0, 5.935, 27.392], [0.0, 3.957, 28.815], [1.978, 3.957, 30.238], [1.978, 5.935, 31.661], [0.0, 5.935, 33.085], [3.957, 0.0, 17.429], [5.935, 0.0, 18.853], [5.935, 1.978, 20.276], [3.957, 1.978, 21.699], [3.957, 0.0, 23.122], [5.935, 0.0, 24.545], [5.935, 1.978, 25.969], [3.957, 1.978, 27.392], [3.957, 0.0, 28.815], [5.935, 0.0, 30.238], [5.935, 1.978, 31.661], [3.957, 1.978, 33.085], [3.957, 3.957, 17.429], [5.935, 3.957, 18.853], [5.935, 5.935, 20.276], [3.957, 5.935, 21.699], [3.957, 3.957, 23.122], [5.935, 3.957, 24.545], [5.935, 5.935, 25.969], [3.957, 5.935, 27.392], [3.957, 3.957, 28.815], [5.935, 3.957, 30.238], [5.935, 5.935, 31.661], [3.957, 5.935, 33.085]]}, "superlattice_after_relaxing": {"cell_A": [[7.914, 0.0, 0.0], [0.0, 7.914, 0.0], [0.0, 0.0, 33.796]], "symbols": ["Si", "Si", "Si", "Ge", "Ge", "Si", "Ge", "Ge", "Ge", "Ge", "Ge", "Si", "Ge", "Ge", "Ge", "Si", "Ge", "Si", "Ge", "Ge", "Ge", "Ge", "Ge", "Ge", "Si", "Ge", "Ge", "Ge", "Ge", "Ge", "Ge", "Si", "Si", "Si", "Si", "Ge", "Ge", "Ge", "Ge", "Si", "Ge", "Si", "Ge", "Ge", "Si", "Ge", "Ge", "Ge", "Ge", "Ge", "Ge", "Ge", "Ge", "Ge", "Ge", "Ge", "Ge", "Ge", "Ge", "Ge", "Ge", "Ge", "Ge", "Ge", "Ge", "Ge", "Ge", "Ge", "Ge", "Ge", "Ge", "Ge", "Ge", "Ge", "Ge", "Ge", "Ge", "Ge", "Ge", "Ge", "Ge", "Ge", "Ge", "Ge", "Ge", "Ge", "Ge", "Ge", "Ge", "Ge", "Ge", "Ge", "Ge", "Ge", "Ge", "Ge"], "positions_A": [[0.004, 7.921, 0.716], [1.948, 0.024, 2.077], [1.977, 1.951, 3.443], [0.031, 1.969, 4.846], [0.032, 7.883, 6.269], [1.978, 7.9, 7.676], [1.974, 1.948, 9.043], [0.006, 1.941, 10.48], [0.003, 3.951, 0.672], [2.001, 3.931, 2.076], [1.95, 5.963, 3.455], [0.006, 5.945, 4.855], [0.005, 3.987, 6.231], [1.969, 3.974, 7.674], [1.979, 5.969, 9.1], [0.01, 5.974, 10.486], [3.952, 7.913, 0.728], [5.966, 7.912, 2.055], [5.936, 1.945, 3.45], [3.925, 1.959, 4.845], [3.925, 7.91, 6.293], [5.936, 7.903, 7.671], [5.941, 1.975, 9.068], [3.951, 1.994, 10.479], [3.954, 3.957, 0.684], [5.914, 3.961, 2.064], [5.965, 5.971, 3.466], [3.951, 5.954, 4.854], [3.952, 3.96, 6.255], [5.945, 3.97, 7.669], [5.935, 5.941, 9.125], [3.947, 5.925, 10.486], [0.004, 7.89, 11.875], [1.949, 0.011, 13.237], [1.978, 1.951, 14.586], [0.027, 1.976, 15.983], [0.013, 3.983, 11.822], [2.003, 3.944, 13.237], [1.951, 5.964, 14.632], [0.0, 5.937, 16.023], [3.953, 7.886, 11.882], [5.965, 7.901, 13.214], [5.936, 1.953, 14.58], [3.93, 1.961, 15.984], [3.946, 3.987, 11.828], [5.913, 3.973, 13.201], [5.963, 5.963, 14.628], [3.958, 5.951, 16.025], [0.004, -0.021, 17.405], [1.969, -0.003, 18.852], [1.971, 1.981, 20.267], [-0.0, 1.981, 21.699], [-0.001, -0.002, 23.118], [1.98, -0.001, 24.542], [1.979, 1.979, 25.969], [-0.001, 1.977, 27.396], [-0.001, -0.001, 28.823], [1.987, 0.001, 30.238], [1.982, 1.972, 31.67], [-0.001, 1.941, 33.089], [0.005, 3.976, 17.397], [1.975, 3.959, 18.839], [1.978, 5.932, 20.272], [-0.003, 5.932, 21.692], [-0.001, 3.958, 23.122], [1.979, 3.957, 24.543], [1.979, 5.934, 25.969], [-0.0, 5.935, 27.395], [-0.001, 3.957, 28.82], [1.973, 3.956, 30.251], [1.979, 5.942, 31.668], [0.006, 5.973, 33.101], [3.953, 0.009, 17.444], [5.945, 0.004, 18.843], [5.943, 1.981, 20.266], [3.957, 1.979, 21.685], [3.958, 0.0, 23.114], [5.934, -0.0, 24.544], [5.935, 1.979, 25.97], [3.957, 1.982, 27.396], [3.958, -0.001, 28.81], [5.927, -0.003, 30.241], [5.932, 1.971, 31.669], [3.958, 1.997, 33.103], [3.952, 3.947, 17.411], [5.939, 3.951, 18.829], [5.936, 5.931, 20.258], [3.96, 5.933, 21.69], [3.958, 3.955, 23.116], [5.935, 3.956, 24.544], [5.935, 5.934, 25.969], [3.957, 5.931, 27.395], [3.958, 3.958, 28.83], [5.941, 3.959, 30.255], [5.935, 5.942, 31.679], [3.95, 5.917, 33.102]]}, "run_times": ["r²SCAN+rVV10 relaxation of a strained layer in VASP, 2 runs (4 to 32 atoms): 183 to 1,585 s each on 16 vCPUs (Intel Xeon).", "r²SCAN and HSE06 levels of a strained layer in VASP, 2 runs (4 to 32 atoms): 183 to 3,224 s each on 16 vCPUs (AMD EPYC, Intel Xeon).", "r²SCAN levels of a strained layer, without and with spin–orbit coupling, in VASP, 2 runs (4 to 32 atoms): 90 to 714 s each on 16 vCPUs (AMD EPYC, Intel Xeon).", "r²SCAN relaxation of the superlattice in VASP (96 atoms): 1,128 s on 60 vCPUs (AMD EPYC)."]}